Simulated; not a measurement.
{"formula": "CuMg14FeO16", "space_group": "Pmmm", "property": "orbital make-up of the electronic states", "method": {"name": "r²SCAN+U (U = 2.5 eV on Fe), with Löwdin's projections of the states", "program": "our DFT code", "known_error": "In our tests on eleven compounds of Cr to Ni, VASP's U, which acts on other orbitals than our DFT code's, gave the d states 1 to 9 points more of the valence edge, in one made the lowest empty state another band's, and moved the d states' centre up by up to 0.4 eV and the anion's p down by up to 0.6 in the five where those were compared, while another choice of orbitals often changes a share by 10 to 60% of itself."}, "notes": ["Our DFT code projects the states on free atoms' orbitals, made orthogonal by Löwdin's method, and our own script averages over energy, so counts and shares are approximate.", "A shell's centre is the mean energy of the middle 80% of its filled states, over all its element's atoms, and its marks are the means around their 10% and 90% points. Its count includes its share of the bonds, so a formally empty shell has one too.", "What a shell has below the lowest energy that is counted, as in the 2s bands of N, O and F, is left out, so its count can be short.", "Energies are from the Fermi level, and states are counted down to −12 eV. A shell may have gaps between its marks, so its centre is a mean and needn't be a level. Weight in a distant band can pull a mark far out, and the centre too.", "The U lowers the filled states of the shell that it acts on and raises the empty ones, so these figures depend on its size.", "Densities of states are of both spins, and are converged to about 5%, except beside narrow peaks and in dips. Those at the Fermi level are averaged over about 0.1 eV, so beside a steep edge they take in its tail.", "The rest of the states lies in shells that aren't named, such as most elements' outer s, or in no orbital, as between the atoms. Most metals' empty p shells aren't projected on, so their neighbours' counts and shares take in part of that weight.", "The remaining notes are on the crystal's structure and ground state.", "r²SCAN binds monovalent Cu in oxides too weakly against divalent Cu and the metal, by about 0.1 eV for each Cu atom in our test against measurement. So it makes Cu₂O unstable against CuO and Cu, though the real one is stable.", "r²SCAN+U can choose the wrong magnetic order, or give one to a crystal that really has none."], "caution": "The crystal's structure or ground state is in some doubt; see the notes after the results.", "structure": {"cell": {"a": 4.201, "b": 8.446, "c": 8.447}, "sites": [["Cu", "1a", 0, 0, 0], ["Mg", "1e", 0, 0.5, 0], ["Mg", "1g", 0, 0.5, 0.5], ["Mg", "2o", 0.5, 0.2488, 0], ["Mg", "2p", 0.5, 0.2511, 0.5], ["Mg", "2s", 0.5, 0, 0.2473], ["Mg", "2t", 0.5, 0.5, 0.2494], ["Mg", "4u", 0, 0.2503, 0.2485], ["Fe", "1c", 0, 0, 0.5], ["O", "1b", 0.5, 0, 0], ["O", "1d", 0.5, 0, 0.5], ["O", "1f", 0.5, 0.5, 0], ["O", "1h", 0.5, 0.5, 0.5], ["O", "2m", 0, 0.2543, 0], ["O", "2n", 0, 0.2553, 0.5], ["O", "2q", 0, 0, 0.2611], ["O", "2r", 0, 0.5, 0.2498], ["O", "4v", 0.5, 0.2487, 0.2499]], "relaxed_in": "r²SCAN+U (U = 2.5 eV on Fe)", "starting_structure": "a calculated one from the Materials Project"}, "values": {"filled_shells": {"Cu 3d": {"electrons_per_atom": 9.5, "centre_eV": -2.13, "lower_mark_eV": -4.8, "upper_mark_eV": -0.7}, "Fe 3d": {"electrons_per_atom": 6.0, "centre_eV": -4.99, "lower_mark_eV": -7.3, "upper_mark_eV": -1.0}, "O 2p": {"electrons_per_atom": 5.5, "centre_eV": -4.3, "lower_mark_eV": -6.3, "upper_mark_eV": -2.9}}, "states_at_the_fermi_level_per_eV_per_atom": 0.1, "mean_states_per_eV_per_atom_in_ranges_from_the_fermi_level": {"−1.5 to 0 eV": 0.091, "−0.3 to 0 eV": 0.12, "0 to 0.3 eV": 0.06, "0 to 1.5 eV": 0.021}, "shares_at_the_fermi_level_percent": {"Fe 3d": 38, "Cu 3d": 35, "O 2p": 24, "the rest": 2}, "states_at_the_fermi_level_per_eV_per_atom_of_its_element": {"Cu 3d": 1.15, "Fe 3d": 1.24, "O 2p": 0.049}}, "ground_state": {"method": "r²SCAN+U", "program": "our DFT code", "energy_above_hull_meV_per_atom": 35, "magnetic_order": "ferrimagnetic", "kind_of_order_is_decided_in_this_method": false}, "notes_on_the_results": {"notes": ["Within 1.5 eV of the Fermi level the density of states, per eV and atom and averaged over about 0.1 eV, is highest (0.22) at the lower end of that range. Within 1.5 eV of the Fermi level it is lowest (0.000) at the upper end of that range.", "The remaining notes are on the crystal's structure and ground state.", "The magnetic order is undecided, since the lowest states are too close to rank with confidence.", "The electrons with a U may settle in several states, and this is the lowest that a search found in this cell.", "The ground state's Fermi level lies about 0.8 eV below a gap of about 1.4 eV, with 1 hole between them for every 32 atoms.", "The crystal comes out as a metal with its U, which suits insulators: a U favours moments, and an order of charges or orbitals that would open a gap can be missed."]}, "run_times": {"this_property": ["Our DFT code, r²SCAN+U single point with density of states (32 atoms, 225 k-points, 1,024-point k-mesh for the density of states, spin-polarised): 3.0 min on 16 vCPUs (AMD EPYC)."]}}